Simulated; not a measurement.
{"formula": "TlAlGeS3", "space_group": "P2_1/m", "property": "point defect", "of": {"defect": "S on Ge's site"}, "method": {"name": "r²SCAN supercell at one k-point, searched from several starting structures in PBEsol, corrected for its size, and set against HSE06's band edges", "program": "VASP 6.6.1, with our DFT code for the band edges and the permittivity, and pydefect 0.10.1 for the correction"}, "notes": ["Charges from +2 to −2 were calculated, in a supercell of 48 atoms whose images lie 10.5 Å apart. There, at one mean-value k-point, away from Γ, VASP relaxed 20 defect structures with PBEsol, and then, with r²SCAN, the best at each charge that the defect held. A relaxation stops, often at its first step in the second functional, once it is predicted to gain under 4 meV more in the first or 8 meV in the second, and that gain is counted. One that runs out of steps may have up to 50 meV left. The size correction (after Kumagai and Oba) uses a static permittivity of 14 to 29 by axis.", "Only the nearest neighbours are listed, so longer bonds may be left out.", "The remaining notes are on the crystal's structure and ground state.", "With spin–orbit coupling a gap in r²SCAN is usually too narrow, so it needn't be nearer the real one than the gap without."], "caution": "Some of these results are doubtful; see the notes after them.", "values": {"host_band_gap_eV": 1.11, "stable_charges": [0, -1, -2], "transition_levels": [{"charges": "0/-1", "above_valence_band_eV": 0.01, "below_conduction_band_eV": 1.1, "kind": "shallow acceptor"}, {"charges": "-1/-2", "above_valence_band_eV": 0.05, "below_conduction_band_eV": 1.06, "kind": "shallow acceptor"}], "formation_energy_with_fermi_level_at_valence_band_top_eV": {"0": 1.86, "-1": 1.88, "-2": 1.93}, "formation_energy_with_fermi_level_in_mid_gap_eV": 0.82, "growth_for_these_energies": {"favours_the_defect": "most", "chemical_potentials_from_elements_at_0_K_eV": {"S": -0.61, "Ge": 0.0}, "in_equilibrium_with": ["the phases into which the crystal would decompose, in its place", "elemental Ge", "solid Tl₃Al₇S₁₂ from the Materials Project", "solid TlAlS₂ from the Materials Project", "solid Tl₂Ge₂S₅ from the Materials Project"]}}, "structure": {"cell": {"a": 8.073, "b": 3.593, "c": 10.081, "beta": 110.19}, "sites": [["Tl", "2e", 0.2228, 0.25, 0.2556], ["Al", "2e", 0.6257, 0.25, 0.1481], ["Ge", "2e", 0.1456, 0.25, 0.5592], ["S", "2e", 0.152, 0.25, 0.7917], ["S", "2e", 0.5937, 0.25, 0.9055], ["S", "2e", 0.6422, 0.25, 0.3962]], "relaxed_in": "r²SCAN", "starting_structure": "a calculated one from the Open Quantum Materials Database"}, "ground_state": {"method": "r²SCAN", "program": "our DFT code", "energy_above_hull_meV_per_atom": 59, "magnetic_order": "none"}, "notes_on_the_results": {"notes": ["Aligned by the mean electrostatic potential, HSE06's valence-band top lies 0.13 eV below r²SCAN's, and its conduction-band bottom 0.08 eV above r²SCAN's, whose gap is 0.90 eV with the supercell's settings. These values leave out spin–orbit coupling, which narrows the ground state's gap by 0.20 eV. Unless it is said below, a deep level stays put while those edges move, so its depth changes by that edge's shift.", "The level (0/−1) is shallow: no deeper state of its hole was found by a search that began in PBEsol, and a hydrogen-like model with a calculated band mass of 0.47 free-electron masses binds it by roughly 0.014 eV. The level (−1/−2) is shallow: no deeper state of its hole was found by a search that began in PBEsol, and a hydrogen-like model with a calculated band mass of 0.47 free-electron masses binds it by roughly 0.054 eV.", "At a charge of −2, it has 1 Ge at 2.12 Å, where Ge had 3 S at 2.33 to 2.42 Å (of which 3 S are now 2.92 to 4.01 Å away), and lies 1.7 Å off the site, and 2 Tl atoms have moved 1.1 to 1.3 Å towards the defect's site.", "At a charge of 0 it or the atoms near it can rearrange, but the best such structure that was found misses being stable by 0.15 eV where it comes nearest: it has 1 S at 2.04 Å, where Ge had 3 S at 2.33 to 2.42 Å (of which 2 S are now 3.54 to 3.58 Å away), and lies 1.6 Å off the site, and one Tl atom has moved 1.1 Å towards the defect's site.", "These energies put the crystal 59 meV per atom above its competing phases of other formulas, so it is taken as level with them, which narrows the chemical potentials' range or fixes them.", "At a charge of +2 and 0 at least one starting structure didn't settle, or rearranged the whole cell, and is left out.", "With the Fermi level at the valence-band top, the formation energy is 2.51 eV at a charge of +2 and 2.57 eV at +1. By these runs those charges are never stable, and in a larger cell the defect may not keep them.", "With the Fermi level less than 0.15 eV below the conduction-band bottom its energy is below zero, so it would form until it had pushed the Fermi level back. No growth is in equilibrium with so unstable a crystal. Its own atoms' chemical potentials are on average 0.06 eV higher than those that are used, and one element's may be many times that, which would shift the formation energies, but not the levels.", "The remaining notes are on the crystal's structure and ground state.", "Without spin–orbit coupling, a narrow gap in r²SCAN of a compound of Sb, Te, Hg or Tl can be too wide as well as too narrow."], "on_the_method": {"known_error": "This sort of defect wasn't checked systematically, but donors' levels deeper than 0.1 eV were 0.4 eV from measured ones on average, and anion vacancies' 0.6 eV; formation energies were 0.5 eV off for Schottky and Frenkel pairs, nearly all in halides, and a like calculation of neutral oxygen vacancies was 0.8 eV off."}}, "run_times": {"this_property": ["Our DFT code, r²SCAN single point, 2 runs (12 atoms): 10 s (40 k-points) and 19 s (144 k-points) on 4 vCPUs (Intel Xeon).", "Our DFT code, HSE06 single point with band energies (12 atoms, 70 k-points, bands at 5 k-points): 5.9 min on 16 vCPUs (Intel Xeon).", "Our DFT code, r²SCAN single point with band energies (12 atoms, 70 k-points, bands at 4 k-points): 11 s on 4 vCPUs (Intel Xeon).", "Our DFT code, r²SCAN DFPT Γ-point phonons, permittivity and Born charges with their ground state (12 atoms, 72 k-points, further k-points of its own for the field's response): 58 s on 16 vCPUs (AMD EPYC).", "Our DFT code, r²SCAN DFPT Γ-point phonons with their ground state (12 atoms, 336 k-points): 74 s on 16 vCPUs (Intel Xeon).", "pydefect, finite-size charge corrections, 19 runs: 2 to 3 s each on 4 vCPUs, summing to 40 s.", "Its runs, timed or not, include those on the perfect crystal, and any on an element, but not those behind its hull of competing phases."]}}